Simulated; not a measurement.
{"series": "Core levels of the products of the adsorption of Hhfac on Si(100)", "what_changes": "how the surface is ended", "about": "These values are gathered from the members' own records, and the series may have further members that aren't given here. A pair of members is compared in the methods that have both. The methods disagree on it if two put it in opposite orders, each by more than any stated margin, and it's otherwise too close to tell if one is within that margin. Signs are counted likewise. A percentage is null where the mean size is within the margin. Agreement between methods doesn't show that they're right.", "quantities": [{"quantity": "O 1s binding energy from the clean face's vacuum level, in eV", "methods_and_checks": ["Plane-wave PAW DFT in VASP 6.6.1, as the difference of total energies with and without a core hole, corrected on a surface for the hole's periodic images. Each functional takes the same structure, which r²SCAN+rVV10 in our DFT code relaxed, mostly from a learned potential's proposal. Each element's binding energies are tied to one measured line, so the functionals' agreement on their size shows little, and it's their changes between members that test them. The runs have a frozen core, and on our test molecules r²SCAN's 2p shifts of Al, Si, P and S were on average 6 to 7% larger than all-electron PySCF's, by up to 0.6 eV, and some metals' were off by as large a share or more. A small shift whose initial- and final-state parts nearly cancel can be off by a larger one. A member with unlike atoms of an element gives the sort that its note names. Unless the quantity names an element, that atom can be of another element from one member to the next, as the one that binds comes first. Outside metals each face has its own zero, its vacuum level, so a change of binding energy between faces includes that of their potentials, and spectra wouldn't show it as it stands. Members can differ in their site and coverage, and their own records have the known errors."], "members": [{"member": "Si(100)-(2×1), with one F on each dimer atom", "note": "1s of O in C5H2F6O2, bonded to C, and to Si of the surface; its sort is unchecked against measurements", "r²SCAN": 538.48, "HSE06": 538.5, "PBEsol": 538.48}, {"member": "Si(100)-(2×1), with one H on each dimer atom", "note": "1s of O in C5H3F6O2, bonded to C, and to Si of the surface; its sort is unchecked against measurements", "r²SCAN": 537.05, "HSE06": 537.02, "PBEsol": 537.08}, {"member": "Si(100)-(2×1), with one NH₂ and one H on each dimer, and every NH₂ on the same side of the row", "note": "1s of O in C5H2F6O2, bonded to C, and to Si of the surface; its sort is unchecked against measurements", "r²SCAN": 536.41, "HSE06": 536.38, "PBEsol": 536.44}, {"member": "Si(100)-(2×1), with one OH and one H on each dimer, and every OH on the same side of the row", "note": "1s of O in C5H2F6O2, bonded to C, and to Si of the surface; its sort is unchecked against measurements", "r²SCAN": 536.79, "HSE06": 536.76, "PBEsol": 536.82}], "agreement": {"margin": 0.1, "all methods": {"on_each_member's_sign": {"agree": 4, "disagree": 0}, "on_each_pair's_order": {"agree": 6, "disagree": 0}}, "HSE06 against r²SCAN": {"on_each_member's_sign": {"agree": 4, "disagree": 0}, "on_each_pair's_order": {"agree": 6, "disagree": 0}, "mean_difference": -0.0175, "mean_absolute_difference_as_percent_of_the_mean_size": 0.0, "mean_absolute_difference_in_changes_between_members_as_percent_of_their_mean_size": 2.3}, "PBEsol against r²SCAN": {"on_each_member's_sign": {"agree": 4, "disagree": 0}, "on_each_pair's_order": {"agree": 6, "disagree": 0}, "mean_difference": 0.0225, "mean_absolute_difference_as_percent_of_the_mean_size": 0.0, "mean_absolute_difference_in_changes_between_members_as_percent_of_their_mean_size": 1.4}}}, {"quantity": "shift from free Hhfac's O bonded to C, in eV", "methods_and_checks": ["Plane-wave PAW DFT in VASP 6.6.1, as the difference of total energies with and without a core hole, corrected on a surface for the hole's periodic images. Each functional takes the same structure, which r²SCAN+rVV10 in our DFT code relaxed, mostly from a learned potential's proposal. Each element's binding energies are tied to one measured line, so the functionals' agreement on their size shows little, and it's their changes between members that test them. The runs have a frozen core, and on our test molecules r²SCAN's 2p shifts of Al, Si, P and S were on average 6 to 7% larger than all-electron PySCF's, by up to 0.6 eV, and some metals' were off by as large a share or more. A small shift whose initial- and final-state parts nearly cancel can be off by a larger one. A member with unlike atoms of an element gives the sort that its note names. Unless the quantity names an element, that atom can be of another element from one member to the next, as the one that binds comes first. Outside metals each face has its own zero, its vacuum level, so a change of binding energy between faces includes that of their potentials, and spectra wouldn't show it as it stands. Members can differ in their site and coverage, and their own records have the known errors."], "members": [{"member": "Si(100)-(2×1), with one F on each dimer atom", "note": "1s of O in C5H2F6O2, bonded to C, and to Si of the surface; counted from free Hhfac's O bonded to C; its sort is unchecked against measurements", "HSE06": -0.41, "PBEsol": -0.46}, {"member": "Si(100)-(2×1), with one H on each dimer atom", "note": "1s of O in C5H3F6O2, bonded to C, and to Si of the surface; counted from free Hhfac's O bonded to C; its sort is unchecked against measurements", "HSE06": -1.89, "PBEsol": -1.87}, {"member": "Si(100)-(2×1), with one NH₂ and one H on each dimer, and every NH₂ on the same side of the row", "note": "1s of O in C5H2F6O2, bonded to C, and to Si of the surface; counted from free Hhfac's O bonded to C; its sort is unchecked against measurements", "HSE06": -2.53}, {"member": "Si(100)-(2×1), with one OH and one H on each dimer, and every OH on the same side of the row", "note": "1s of O in C5H2F6O2, bonded to C, and to Si of the surface; counted from free Hhfac's O bonded to C; its sort is unchecked against measurements", "HSE06": -2.15}]}, {"quantity": "C 1s binding energy from the clean face's vacuum level, in eV", "methods_and_checks": ["Plane-wave PAW DFT in VASP 6.6.1, as the difference of total energies with and without a core hole, corrected on a surface for the hole's periodic images. Each functional takes the same structure, which r²SCAN+rVV10 in our DFT code relaxed, mostly from a learned potential's proposal. Each element's binding energies are tied to one measured line, so the functionals' agreement on their size shows little, and it's their changes between members that test them. The runs have a frozen core, and on our test molecules r²SCAN's 2p shifts of Al, Si, P and S were on average 6 to 7% larger than all-electron PySCF's, by up to 0.6 eV, and some metals' were off by as large a share or more. A small shift whose initial- and final-state parts nearly cancel can be off by a larger one. A member with unlike atoms of an element gives the sort that its note names. Unless the quantity names an element, that atom can be of another element from one member to the next, as the one that binds comes first. Outside metals each face has its own zero, its vacuum level, so a change of binding energy between faces includes that of their potentials, and spectra wouldn't show it as it stands. Members can differ in their site and coverage, and their own records have the known errors."], "members": [{"member": "Si(100)-(2×1), with one F on each dimer atom", "note": "1s of C in C5H2F6O2, bonded to O and 2 C, and to Si of the surface; its sort is unchecked against measurements", "r²SCAN": 292.81, "HSE06": 292.99, "PBEsol": 292.77}, {"member": "Si(100)-(2×1), with one H on each dimer atom", "note": "1s of C in C5H3F6O2, bonded to H, O and 2 C; its sort is unchecked against measurements", "r²SCAN": 291.99, "HSE06": 292.1, "PBEsol": 291.89}, {"member": "Si(100)-(2×1), with one NH₂ and one H on each dimer, and every NH₂ on the same side of the row", "note": "1s of C in C5H2F6O2, bonded to O and 2 C, and to Si of the surface; its sort is unchecked against measurements", "r²SCAN": 291.05, "HSE06": 291.19, "PBEsol": 291.03}, {"member": "Si(100)-(2×1), with one OH and one H on each dimer, and every OH on the same side of the row", "note": "1s of C in C5H2F6O2, bonded to O and 2 C, and to Si of the surface; its sort is unchecked against measurements", "r²SCAN": 291.28, "HSE06": 291.42, "PBEsol": 291.27}], "agreement": {"margin": 0.1, "all methods": {"on_each_member's_sign": {"agree": 4, "disagree": 0}, "on_each_pair's_order": {"agree": 6, "disagree": 0}}, "HSE06 against r²SCAN": {"on_each_member's_sign": {"agree": 4, "disagree": 0}, "on_each_pair's_order": {"agree": 6, "disagree": 0}, "mean_difference": 0.143, "mean_absolute_difference_as_percent_of_the_mean_size": 0.0, "mean_absolute_difference_in_changes_between_members_as_percent_of_their_mean_size": 3.5}, "PBEsol against r²SCAN": {"on_each_member's_sign": {"agree": 4, "disagree": 0}, "on_each_pair's_order": {"agree": 6, "disagree": 0}, "mean_difference": -0.0425, "mean_absolute_difference_as_percent_of_the_mean_size": 0.0, "mean_absolute_difference_in_changes_between_members_as_percent_of_their_mean_size": 4.8}}}, {"quantity": "shift from free Hhfac's C bonded to O and 2 C, in eV", "methods_and_checks": ["Plane-wave PAW DFT in VASP 6.6.1, as the difference of total energies with and without a core hole, corrected on a surface for the hole's periodic images. Each functional takes the same structure, which r²SCAN+rVV10 in our DFT code relaxed, mostly from a learned potential's proposal. Each element's binding energies are tied to one measured line, so the functionals' agreement on their size shows little, and it's their changes between members that test them. The runs have a frozen core, and on our test molecules r²SCAN's 2p shifts of Al, Si, P and S were on average 6 to 7% larger than all-electron PySCF's, by up to 0.6 eV, and some metals' were off by as large a share or more. A small shift whose initial- and final-state parts nearly cancel can be off by a larger one. A member with unlike atoms of an element gives the sort that its note names. Unless the quantity names an element, that atom can be of another element from one member to the next, as the one that binds comes first. Outside metals each face has its own zero, its vacuum level, so a change of binding energy between faces includes that of their potentials, and spectra wouldn't show it as it stands. Members can differ in their site and coverage, and their own records have the known errors."], "members": [{"member": "Si(100)-(2×1), with one F on each dimer atom", "note": "1s of C in C5H2F6O2, bonded to O and 2 C, and to Si of the surface; counted from free Hhfac's C bonded to O and 2 C (the one at 294.47 eV in r²SCAN, 1.23, 1.43 and 1.54 Å from its heavy neighbours); its sort is unchecked against measurements", "r²SCAN": -1.66, "HSE06": -1.74, "PBEsol": -1.59}, {"member": "Si(100)-(2×1), with one H on each dimer atom", "note": "1s of C in C5H3F6O2, bonded to H, O and 2 C; counted from free Hhfac's C bonded to O and 2 C (the one at 294.47 eV in r²SCAN, 1.23, 1.43 and 1.54 Å from its heavy neighbours); its sort is unchecked against measurements", "r²SCAN": -2.47, "HSE06": -2.63, "PBEsol": -2.47}, {"member": "Si(100)-(2×1), with one NH₂ and one H on each dimer, and every NH₂ on the same side of the row", "note": "1s of C in C5H2F6O2, bonded to O and 2 C, and to Si of the surface; counted from free Hhfac's C bonded to O and 2 C (the one at 294.47 eV in r²SCAN, 1.23, 1.43 and 1.54 Å from its heavy neighbours); its sort is unchecked against measurements", "r²SCAN": -3.42, "HSE06": -3.54, "PBEsol": -3.33}, {"member": "Si(100)-(2×1), with one OH and one H on each dimer, and every OH on the same side of the row", "note": "1s of C in C5H2F6O2, bonded to O and 2 C, and to Si of the surface; counted from free Hhfac's C bonded to O and 2 C (the one at 294.47 eV in r²SCAN, 1.23, 1.43 and 1.54 Å from its heavy neighbours); its sort is unchecked against measurements", "r²SCAN": -3.19, "HSE06": -3.31, "PBEsol": -3.09}], "agreement": {"margin": 0.1, "all methods": {"on_each_member's_sign": {"agree": 4, "disagree": 0}, "on_each_pair's_order": {"agree": 6, "disagree": 0}}, "HSE06 against r²SCAN": {"on_each_member's_sign": {"agree": 4, "disagree": 0}, "on_each_pair's_order": {"agree": 6, "disagree": 0}, "mean_difference": -0.12, "mean_absolute_difference_as_percent_of_the_mean_size": 4.5, "mean_absolute_difference_in_changes_between_members_as_percent_of_their_mean_size": 4.0}, "PBEsol against r²SCAN": {"on_each_member's_sign": {"agree": 4, "disagree": 0}, "on_each_pair's_order": {"agree": 6, "disagree": 0}, "mean_difference": 0.065, "mean_absolute_difference_as_percent_of_the_mean_size": 2.4, "mean_absolute_difference_in_changes_between_members_as_percent_of_their_mean_size": 5.3}}}, {"quantity": "F 1s binding energy from the clean face's vacuum level, in eV", "methods_and_checks": ["Plane-wave PAW DFT in VASP 6.6.1, as the difference of total energies with and without a core hole, corrected on a surface for the hole's periodic images. Each functional takes the same structure, which r²SCAN+rVV10 in our DFT code relaxed, mostly from a learned potential's proposal. Each element's binding energies are tied to one measured line, so the functionals' agreement on their size shows little, and it's their changes between members that test them. The runs have a frozen core, and on our test molecules r²SCAN's 2p shifts of Al, Si, P and S were on average 6 to 7% larger than all-electron PySCF's, by up to 0.6 eV, and some metals' were off by as large a share or more. A small shift whose initial- and final-state parts nearly cancel can be off by a larger one. A member with unlike atoms of an element gives the sort that its note names. Unless the quantity names an element, that atom can be of another element from one member to the next, as the one that binds comes first. Outside metals each face has its own zero, its vacuum level, so a change of binding energy between faces includes that of their potentials, and spectra wouldn't show it as it stands. Members can differ in their site and coverage, and their own records have the known errors."], "members": [{"member": "Si(100)-(2×1), with one F on each dimer atom", "note": "1s of F in C5H2F6O2, bonded to C; the mean of 3 at 693.11 and 3 at 693.74 in r²SCAN; its sort is unchecked against measurements", "r²SCAN": 693.43, "HSE06": 693.44, "PBEsol": 693.35}, {"member": "Si(100)-(2×1), with one H on each dimer atom", "note": "1s of F in C5H3F6O2, bonded to C; its sort is unchecked against measurements", "r²SCAN": 692.78, "HSE06": 692.79, "PBEsol": 692.73}, {"member": "Si(100)-(2×1), with one NH₂ and one H on each dimer, and every NH₂ on the same side of the row", "note": "1s of F in C5H2F6O2, bonded to C; its sort is unchecked against measurements", "r²SCAN": 692.2, "HSE06": 692.21, "PBEsol": 692.14}, {"member": "Si(100)-(2×1), with one OH and one H on each dimer, and every OH on the same side of the row", "note": "1s of F in C5H2F6O2, bonded to C; its sort is unchecked against measurements", "r²SCAN": 692.23, "HSE06": 692.23, "PBEsol": 692.18}], "agreement": {"margin": 0.1, "all methods": {"on_each_member's_sign": {"agree": 4, "disagree": 0}, "on_each_pair's_order": {"agree": 5, "disagree": 0, "too_close_to_tell": 1}}, "HSE06 against r²SCAN": {"on_each_member's_sign": {"agree": 4, "disagree": 0}, "on_each_pair's_order": {"agree": 5, "disagree": 0, "too_close_to_tell": 1}, "mean_difference": 0.0075, "mean_absolute_difference_as_percent_of_the_mean_size": 0.0, "mean_absolute_difference_in_changes_between_members_as_percent_of_their_mean_size": 0.7}, "PBEsol against r²SCAN": {"on_each_member's_sign": {"agree": 4, "disagree": 0}, "on_each_pair's_order": {"agree": 5, "disagree": 0, "too_close_to_tell": 1}, "mean_difference": -0.06, "mean_absolute_difference_as_percent_of_the_mean_size": 0.0, "mean_absolute_difference_in_changes_between_members_as_percent_of_their_mean_size": 2.4}}}, {"quantity": "shift from free Hhfac's F bonded to C, in eV", "methods_and_checks": ["Plane-wave PAW DFT in VASP 6.6.1, as the difference of total energies with and without a core hole, corrected on a surface for the hole's periodic images. Each functional takes the same structure, which r²SCAN+rVV10 in our DFT code relaxed, mostly from a learned potential's proposal. Each element's binding energies are tied to one measured line, so the functionals' agreement on their size shows little, and it's their changes between members that test them. The runs have a frozen core, and on our test molecules r²SCAN's 2p shifts of Al, Si, P and S were on average 6 to 7% larger than all-electron PySCF's, by up to 0.6 eV, and some metals' were off by as large a share or more. A small shift whose initial- and final-state parts nearly cancel can be off by a larger one. A member with unlike atoms of an element gives the sort that its note names. Unless the quantity names an element, that atom can be of another element from one member to the next, as the one that binds comes first. Outside metals each face has its own zero, its vacuum level, so a change of binding energy between faces includes that of their potentials, and spectra wouldn't show it as it stands. Members can differ in their site and coverage, and their own records have the known errors."], "members": [{"member": "Si(100)-(2×1), with one F on each dimer atom", "note": "1s of F in C5H2F6O2, bonded to C; the mean of 3 at -1.45 and 3 at -0.67 in r²SCAN; counted from free Hhfac's F bonded to C (the mean of 3 such atoms, at 694.56 eV in r²SCAN, which lie from 694.52 to 694.63) and free Hhfac's F bonded to C (the mean of 3 such atoms, at 694.42 eV in r²SCAN); its sort is unchecked against measurements", "r²SCAN": -1.06, "HSE06": -1.09, "PBEsol": -1.1}, {"member": "Si(100)-(2×1), with one H on each dimer atom", "note": "1s of F in C5H3F6O2, bonded to C; counted from free Hhfac's F bonded to C (the mean of 6 such atoms, at 694.49 eV in r²SCAN, which lie from 694.41 to 694.63); its sort is unchecked against measurements", "r²SCAN": -1.7, "HSE06": -1.74, "PBEsol": -1.72}, {"member": "Si(100)-(2×1), with one NH₂ and one H on each dimer, and every NH₂ on the same side of the row", "note": "1s of F in C5H2F6O2, bonded to C; counted from free Hhfac's F bonded to C (the mean of 6 such atoms, at 694.49 eV in r²SCAN, which lie from 694.41 to 694.63); its sort is unchecked against measurements", "r²SCAN": -2.29, "HSE06": -2.32, "PBEsol": -2.31}, {"member": "Si(100)-(2×1), with one OH and one H on each dimer, and every OH on the same side of the row", "note": "1s of F in C5H2F6O2, bonded to C; counted from free Hhfac's F bonded to C (the mean of 6 such atoms, at 694.49 eV in r²SCAN, which lie from 694.41 to 694.63); its sort is unchecked against measurements", "r²SCAN": -2.25, "HSE06": -2.3, "PBEsol": -2.27}], "agreement": {"margin": 0.1, "all methods": {"on_each_member's_sign": {"agree": 4, "disagree": 0}, "on_each_pair's_order": {"agree": 5, "disagree": 0, "too_close_to_tell": 1}}, "HSE06 against r²SCAN": {"on_each_member's_sign": {"agree": 4, "disagree": 0}, "on_each_pair's_order": {"agree": 5, "disagree": 0, "too_close_to_tell": 1}, "mean_difference": -0.0375, "mean_absolute_difference_as_percent_of_the_mean_size": 2.1, "mean_absolute_difference_in_changes_between_members_as_percent_of_their_mean_size": 1.7}, "PBEsol against r²SCAN": {"on_each_member's_sign": {"agree": 4, "disagree": 0}, "on_each_pair's_order": {"agree": 5, "disagree": 0, "too_close_to_tell": 1}, "mean_difference": -0.025, "mean_absolute_difference_as_percent_of_the_mean_size": 1.4, "mean_absolute_difference_in_changes_between_members_as_percent_of_their_mean_size": 1.4}}}, {"quantity": "shift from free Hhfac's O bonded to H and C, in eV", "methods_and_checks": ["Plane-wave PAW DFT in VASP 6.6.1, as the difference of total energies with and without a core hole, corrected on a surface for the hole's periodic images. Each functional takes the same structure, which r²SCAN+rVV10 in our DFT code relaxed, mostly from a learned potential's proposal. Each element's binding energies are tied to one measured line, so the functionals' agreement on their size shows little, and it's their changes between members that test them. The runs have a frozen core, and on our test molecules r²SCAN's 2p shifts of Al, Si, P and S were on average 6 to 7% larger than all-electron PySCF's, by up to 0.6 eV, and some metals' were off by as large a share or more. A small shift whose initial- and final-state parts nearly cancel can be off by a larger one. A member with unlike atoms of an element gives the sort that its note names. Unless the quantity names an element, that atom can be of another element from one member to the next, as the one that binds comes first. Outside metals each face has its own zero, its vacuum level, so a change of binding energy between faces includes that of their potentials, and spectra wouldn't show it as it stands. Members can differ in their site and coverage, and their own records have the known errors."], "members": [{"member": "Si(100)-(2×1), with one F on each dimer atom", "note": "1s of O in C5H2F6O2, bonded to H and C; counted from free Hhfac's O bonded to H and C; its sort is unchecked against measurements", "r²SCAN": -1.16, "HSE06": -1.16, "PBEsol": -1.18}, {"member": "Si(100)-(2×1), with one H on each dimer atom", "note": "1s of O in C5H3F6O2, bonded to H and C; counted from free Hhfac's O bonded to H and C; its sort is unchecked against measurements", "r²SCAN": -2.31, "HSE06": -2.33, "PBEsol": -2.34}, {"member": "Si(100)-(2×1), with one NH₂ and one H on each dimer, and every NH₂ on the same side of the row", "note": "1s of O in C5H2F6O2, bonded to H and C; counted from free Hhfac's O bonded to H and C; its sort is unchecked against measurements", "r²SCAN": -2.52, "HSE06": -2.53, "PBEsol": -2.54}, {"member": "Si(100)-(2×1), with one OH and one H on each dimer, and every OH on the same side of the row", "note": "1s of O in C5H2F6O2, bonded to H and C; counted from free Hhfac's O bonded to H and C; its sort is unchecked against measurements", "r²SCAN": -2.16, "HSE06": -2.16, "PBEsol": -2.16}], "agreement": {"margin": 0.1, "all methods": {"on_each_member's_sign": {"agree": 4, "disagree": 0}, "on_each_pair's_order": {"agree": 6, "disagree": 0}}, "HSE06 against r²SCAN": {"on_each_member's_sign": {"agree": 4, "disagree": 0}, "on_each_pair's_order": {"agree": 6, "disagree": 0}, "mean_difference": -0.0075, "mean_absolute_difference_as_percent_of_the_mean_size": 0.4, "mean_absolute_difference_in_changes_between_members_as_percent_of_their_mean_size": 1.7}, "PBEsol against r²SCAN": {"on_each_member's_sign": {"agree": 4, "disagree": 0}, "on_each_pair's_order": {"agree": 6, "disagree": 0}, "mean_difference": -0.0175, "mean_absolute_difference_as_percent_of_the_mean_size": 0.9, "mean_absolute_difference_in_changes_between_members_as_percent_of_their_mean_size": 2.1}}}, {"quantity": "shift from free Hhfac's C bonded to 3 F and C, in eV", "methods_and_checks": ["Plane-wave PAW DFT in VASP 6.6.1, as the difference of total energies with and without a core hole, corrected on a surface for the hole's periodic images. Each functional takes the same structure, which r²SCAN+rVV10 in our DFT code relaxed, mostly from a learned potential's proposal. Each element's binding energies are tied to one measured line, so the functionals' agreement on their size shows little, and it's their changes between members that test them. The runs have a frozen core, and on our test molecules r²SCAN's 2p shifts of Al, Si, P and S were on average 6 to 7% larger than all-electron PySCF's, by up to 0.6 eV, and some metals' were off by as large a share or more. A small shift whose initial- and final-state parts nearly cancel can be off by a larger one. A member with unlike atoms of an element gives the sort that its note names. Unless the quantity names an element, that atom can be of another element from one member to the next, as the one that binds comes first. Outside metals each face has its own zero, its vacuum level, so a change of binding energy between faces includes that of their potentials, and spectra wouldn't show it as it stands. Members can differ in their site and coverage, and their own records have the known errors."], "members": [{"member": "Si(100)-(2×1), with one F on each dimer atom", "note": "1s of C in C5H2F6O2, bonded to 3 F and C; the mean of 1 at -1.34 and 1 at -0.97 in r²SCAN; counted from free Hhfac's C bonded to 3 F and C (the one at 299.11 eV in r²SCAN, 1.34, 1.34, 1.34 and 1.52 Å from its heavy neighbours) and free Hhfac's C bonded to 3 F and C (the one at 298.76 eV in r²SCAN, 1.32, 1.34, 1.35 and 1.54 Å from its heavy neighbours); its sort is unchecked against measurements", "r²SCAN": -1.15, "HSE06": -1.17, "PBEsol": -1.17}, {"member": "Si(100)-(2×1), with one H on each dimer atom", "note": "1s of C in C5H3F6O2, bonded to 3 F and C; counted from free Hhfac's C bonded to 3 F and C (the one at 299.11 eV in r²SCAN, 1.34, 1.34, 1.34 and 1.52 Å from its heavy neighbours); its sort is unchecked against measurements. Of its like atoms that share a line, only the one with the hole gives the shift. They differ in the gas, so a step to another member can include a change of atom.", "r²SCAN": -2.1, "HSE06": -2.11, "PBEsol": -2.11}, {"member": "Si(100)-(2×1), with one NH₂ and one H on each dimer, and every NH₂ on the same side of the row", "note": "1s of C in C5H2F6O2, bonded to 3 F and C; counted from free Hhfac's C bonded to 3 F and C (the one at 299.11 eV in r²SCAN, 1.34, 1.34, 1.34 and 1.52 Å from its heavy neighbours); its own record has a doubt; its sort is unchecked against measurements. Its energy was slow to settle, probably as electrons drifted into a level that the hole pulls down, so every functional's value may include some or all of that transfer. Of its like atoms that share a line, only the one with the hole gives the shift. They differ in the gas, so a step to another member can include a change of atom.", "r²SCAN": -2.29, "HSE06": -2.27, "PBEsol": -2.3}, {"member": "Si(100)-(2×1), with one OH and one H on each dimer, and every OH on the same side of the row", "note": "1s of C in C5H2F6O2, bonded to 3 F and C; counted from free Hhfac's C bonded to 3 F and C (the one at 298.76 eV in r²SCAN, 1.32, 1.34, 1.35 and 1.54 Å from its heavy neighbours); its own record has a doubt; its sort is unchecked against measurements. Its energy was slow to settle, probably as electrons drifted into a level that the hole pulls down, so every functional's value may include some or all of that transfer. Of its like atoms that share a line, only the one with the hole gives the shift. They differ in the gas, so a step to another member can include a change of atom.", "r²SCAN": -2.41, "HSE06": -2.45, "PBEsol": -2.42}], "agreement": {"margin": 0.1, "all methods": {"on_each_member's_sign": {"agree": 4, "disagree": 0}, "on_each_pair's_order": {"agree": 6, "disagree": 0}}, "HSE06 against r²SCAN": {"on_each_member's_sign": {"agree": 4, "disagree": 0}, "on_each_pair's_order": {"agree": 6, "disagree": 0}, "mean_difference": -0.0125, "mean_absolute_difference_as_percent_of_the_mean_size": 1.1, "mean_absolute_difference_in_changes_between_members_as_percent_of_their_mean_size": 4.8}, "PBEsol against r²SCAN": {"on_each_member's_sign": {"agree": 4, "disagree": 0}, "on_each_pair's_order": {"agree": 6, "disagree": 0}, "mean_difference": -0.0125, "mean_absolute_difference_as_percent_of_the_mean_size": 0.6, "mean_absolute_difference_in_changes_between_members_as_percent_of_their_mean_size": 0.8}}}, {"quantity": "shift from free Hhfac's C bonded to H and 2 C, in eV", "methods_and_checks": ["Plane-wave PAW DFT in VASP 6.6.1, as the difference of total energies with and without a core hole, corrected on a surface for the hole's periodic images. Each functional takes the same structure, which r²SCAN+rVV10 in our DFT code relaxed, mostly from a learned potential's proposal. Each element's binding energies are tied to one measured line, so the functionals' agreement on their size shows little, and it's their changes between members that test them. The runs have a frozen core, and on our test molecules r²SCAN's 2p shifts of Al, Si, P and S were on average 6 to 7% larger than all-electron PySCF's, by up to 0.6 eV, and some metals' were off by as large a share or more. A small shift whose initial- and final-state parts nearly cancel can be off by a larger one. A member with unlike atoms of an element gives the sort that its note names. Unless the quantity names an element, that atom can be of another element from one member to the next, as the one that binds comes first. Outside metals each face has its own zero, its vacuum level, so a change of binding energy between faces includes that of their potentials, and spectra wouldn't show it as it stands. Members can differ in their site and coverage, and their own records have the known errors."], "members": [{"member": "Si(100)-(2×1), with one F on each dimer atom", "note": "1s of C in C5H2F6O2, bonded to H and 2 C; counted from free Hhfac's C bonded to H and 2 C; its sort is unchecked against measurements", "r²SCAN": -1.42, "HSE06": -1.38, "PBEsol": -1.42}, {"member": "Si(100)-(2×1), with one H on each dimer atom", "note": "1s of C in C5H3F6O2, bonded to H and 2 C; counted from free Hhfac's C bonded to H and 2 C; its sort is unchecked against measurements", "r²SCAN": -2.32, "HSE06": -2.3, "PBEsol": -2.34}, {"member": "Si(100)-(2×1), with one NH₂ and one H on each dimer, and every NH₂ on the same side of the row", "note": "1s of C in C5H2F6O2, bonded to H and 2 C; counted from free Hhfac's C bonded to H and 2 C; its sort is unchecked against measurements", "r²SCAN": -2.68, "HSE06": -2.63, "PBEsol": -2.68}, {"member": "Si(100)-(2×1), with one OH and one H on each dimer, and every OH on the same side of the row", "note": "1s of C in C5H2F6O2, bonded to H and 2 C; counted from free Hhfac's C bonded to H and 2 C; its sort is unchecked against measurements", "r²SCAN": -2.44, "HSE06": -2.39, "PBEsol": -2.43}], "agreement": {"margin": 0.1, "all methods": {"on_each_member's_sign": {"agree": 4, "disagree": 0}, "on_each_pair's_order": {"agree": 5, "disagree": 0, "too_close_to_tell": 1}}, "HSE06 against r²SCAN": {"on_each_member's_sign": {"agree": 4, "disagree": 0}, "on_each_pair's_order": {"agree": 5, "disagree": 0, "too_close_to_tell": 1}, "mean_difference": 0.04, "mean_absolute_difference_as_percent_of_the_mean_size": 1.8, "mean_absolute_difference_in_changes_between_members_as_percent_of_their_mean_size": 2.6}, "PBEsol against r²SCAN": {"on_each_member's_sign": {"agree": 4, "disagree": 0}, "on_each_pair's_order": {"agree": 5, "disagree": 0, "too_close_to_tell": 1}, "mean_difference": -0.0025, "mean_absolute_difference_as_percent_of_the_mean_size": 0.3, "mean_absolute_difference_in_changes_between_members_as_percent_of_their_mean_size": 2.3}}}, {"quantity": "shift from the substrate's own line, of a surface atom that the species has changed, in eV", "methods_and_checks": ["Plane-wave PAW DFT in VASP 6.6.1, as the difference of total energies with and without a core hole, corrected on a surface for the hole's periodic images. Each functional takes the same structure, which r²SCAN+rVV10 in our DFT code relaxed, mostly from a learned potential's proposal. Each element's binding energies are tied to one measured line, so the functionals' agreement on their size shows little, and it's their changes between members that test them. The runs have a frozen core, and on our test molecules r²SCAN's 2p shifts of Al, Si, P and S were on average 6 to 7% larger than all-electron PySCF's, by up to 0.6 eV, and some metals' were off by as large a share or more. A small shift whose initial- and final-state parts nearly cancel can be off by a larger one. A member with unlike atoms of an element gives the sort that its note names. Unless the quantity names an element, that atom can be of another element from one member to the next, as the one that binds comes first. Outside metals each face has its own zero, its vacuum level, so a change of binding energy between faces includes that of their potentials, and spectra wouldn't show it as it stands. Members can differ in their site and coverage, and their own records have the known errors."], "members": [{"member": "Si(100)-(2×1), with one F on each dimer atom", "note": "2p3/2 of surface Si bonded to F and 2 Si, and to O of the species; its sort is unchecked against measurements", "r²SCAN": 2.08, "HSE06": 2.07, "PBEsol": 1.87}, {"member": "Si(100)-(2×1), with one H on each dimer atom", "note": "2p3/2 of surface Si bonded to 3 Si, and to O of the species; its sort is unchecked against measurements", "r²SCAN": 1.05, "HSE06": 1.07, "PBEsol": 0.94}, {"member": "Si(100)-(2×1), with one NH₂ and one H on each dimer, and every NH₂ on the same side of the row", "note": "2p3/2 of surface Si bonded to N and 2 Si, and to O of the species; its sort is unchecked against measurements", "r²SCAN": 1.66, "HSE06": 1.64, "PBEsol": 1.47}, {"member": "Si(100)-(2×1), with one OH and one H on each dimer, and every OH on the same side of the row", "note": "2p3/2 of surface Si bonded to O and 2 Si, and to O of the species; its sort is unchecked against measurements", "r²SCAN": 1.93, "HSE06": 1.92, "PBEsol": 1.73}], "agreement": {"margin": 0.1, "all methods": {"on_each_member's_sign": {"agree": 4, "disagree": 0}, "on_each_pair's_order": {"agree": 6, "disagree": 0}}, "HSE06 against r²SCAN": {"on_each_member's_sign": {"agree": 4, "disagree": 0}, "on_each_pair's_order": {"agree": 6, "disagree": 0}, "mean_difference": -0.005, "mean_absolute_difference_as_percent_of_the_mean_size": 0.9, "mean_absolute_difference_in_changes_between_members_as_percent_of_their_mean_size": 3.6}, "PBEsol against r²SCAN": {"on_each_member's_sign": {"agree": 4, "disagree": 0}, "on_each_pair's_order": {"agree": 6, "disagree": 0}, "mean_difference": -0.177, "mean_absolute_difference_as_percent_of_the_mean_size": 10.6, "mean_absolute_difference_in_changes_between_members_as_percent_of_their_mean_size": 9.2}}}]}